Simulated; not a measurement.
{"formula": "C14H14N4O4", "space_group": "P-1", "property": "band gap", "method": {"name": "HSE06, without phonons or spin–orbit coupling, but for the values that name the coupling", "program": "dft", "known_error": ""}, "notes": ["HSE06's band edges were sought on its k-mesh, at points where the ground state's bands lie at or near their edges, and where its own levels pointed to a narrower gap. So a place that symmetry doesn't fix is usually taken from those bands, and is only rough.", "Coordinates of k are in the reciprocal axes of the conventional cell."], "values": {"band_gap_eV": 3.14, "gap_type": "indirect", "valence_top_at": "near k = (0.2, 0.03, −0.33)", "conduction_bottom_at": "zone-boundary point k = (0.5, −0.5, 0)", "least_direct_gap_eV": 3.18, "least_direct_gap_at": "zone-boundary point k = (0.5, −0.5, 0)", "band_gap_with_spin_orbit_eV": 3.14}, "structure": {"cell": {"a": 4.62, "b": 8.541, "c": 8.823, "alpha": 107.24, "beta": 96.14, "gamma": 98.44}, "sites": [["C", "2i", 0.0413, 0.2437, 0.0329], ["C", "2i", 0.0421, 0.5187, 0.6997], ["C", "2i", 0.0647, 0.0906, 0.5148], ["C", "2i", 0.1646, 0.7889, 0.8719], ["C", "2i", 0.1721, 0.5254, 0.2147], ["C", "2i", 0.2147, 0.4029, 0.0782], ["C", "2i", 0.2881, 0.1155, 0.4079], ["H", "2i", 0.0632, 0.1496, 0.9236], ["H", "2i", 0.1105, 0.8411, 0.5051], ["H", "2i", 0.0917, 0.4288, 0.5948], ["H", "2i", 0.1723, 0.1514, 0.6397], ["H", "2i", 0.3047, 0.9107, 0.8998], ["H", "2i", 0.2972, 0.6515, 0.2501], ["H", "2i", 0.4446, 0.7104, 0.637], ["O", "2i", 0.3551, 0.0027, 0.3035], ["O", "2i", 0.4041, 0.275, 0.4394], ["N", "2i", 0.2047, 0.6725, 0.7407], ["N", "2i", 0.4175, 0.4294, 0.9749]], "relaxed_in": "r²SCAN+rVV10", "starting_structure": "a measured one from the Crystallography Open Database"}, "ground_state": {"method": "r²SCAN+rVV10", "program": "dft", "energy_above_hull_meV_per_atom": 243, "band_gap_eV": 1.91, "magnetic_order": "none"}, "notes_on_the_results": {"notes": ["Spin–orbit coupling doesn't change the gap in r²SCAN on this structure, and so is taken not to change HSE06's.", "The remaining notes are on the crystal's structure and ground state.", "Its volume ends 9% smaller than in the measured structure from which it began. The calculation leaves out thermal and zero-point expansion."]}, "run_times": {"this_property": ["HSE06 single point with band energies (36 atoms, 40 k-points, bands at 5 k-points): 30 s on 16 vCPUs (AMD EPYC).", "r²SCAN single point, 2 runs (36 atoms): 7 s (36 k-points) and 11 s (128 k-points) on 16 vCPUs (AMD EPYC).", "r²SCAN single point with band energies, 3 runs (36 atoms, 36 k-points): from 6 s (bands at 15 k-points) to 11 s (bands at 109 k-points) on 16 vCPUs (AMD EPYC), summing to 27 s.", "r²SCAN+SOC single point with band energies (36 atoms, 36 k-points, with a search for the band edges over many further k-points): 25 s on 16 vCPUs (AMD EPYC).", "Together these used 27 vCPU-minutes.", "Of these, the runs added for a study of the band edges with spin–orbit coupling (methods run: r²SCAN, r²SCAN+SOC) used 19 vCPU-minutes.", "A calculation may also rest on runs that weren't added for it."]}}